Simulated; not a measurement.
{"property": "energy of a planar fault", "host": "CdTe", "host_structure": "zinc-blende", "fault": "intrinsic stacking fault on (1 1 1)", "condition": "10×10²⁰ free electrons per cm³", "series": ["The intrinsic stacking fault on (1 1 1) in zinc-blende CdTe, by free carriers"], "definition": "The energy is the excess over the perfect crystal, for each unit of the fault's area. The carriers have a uniform background of opposite charge in place of dopants, in the neutral crystal's lattice. The smearing weakens their binding, and a deep level can draw only on the carriers of this short cell.", "method": "r²SCAN, with plane waves and PAW, in a periodic cell of 28 atoms with no vacuum, and one fault in its 53 Å. The stacking defines the structure, so none was searched for. The atoms and the cell relaxed along the normal, keeping the threefold symmetry. The plane waves faded out smoothly about a cutoff of 390 eV, with Gaussian smearing of 0.1 eV, and energies are taken to zero width. It was relaxed on 11×11×1 k-points, and its energy is on 22×22×2. The DFT code's search for lower electronic states ran on each final structure, and included magnetic ones. HSE06, PBEsol and LDA repeated it as single points on r²SCAN's structures, at 300, 300 and 300 eV. The structures were scaled by 0.990 for PBEsol and 0.977 for LDA, which brings the pure host to that functional's own volume. HSE06 took the coarser mesh, and its energies add r²SCAN's change from that to the finer one. There is no spin–orbit coupling, and no vibration or temperature. Neighbours are listed out to 3.46 Å, or to 1.22 times the nearest one's distance if that is more.", "known_errors": "Against measured intrinsic, I2 and single Shockley faults in 20 semiconductors, the median error was 10% (6 mJ/m²) in r²SCAN, 11% in HSE06, 18% in PBEsol and 29% in LDA. r²SCAN missed by a factor of 1.7 to 4.6 in ZnO, where it was low, and in GaN, InN, BeO, ZnS and ZnSe, where it was high. Other stackings' energies weren't checked. Cells half as long again moved 14 faults' energies by 1.2 mJ/m² (0.5%) on average, and at most by 9 (2.5%). The effect of strain or of carriers hasn't been checked against measurements.", "fault_energy_mJ_per_m2": {"r2SCAN": 19.4, "HSE06": 17.4, "PBEsol": 22.8, "LDA": 26.0}, "agreement": "The methods agree on the sign. They span 8.6, or 40% of their mean size.", "at_the_fault_r2SCAN": {"energy_for_each_cell_of_the_plane_meV": 22.6, "area_of_that_cell_ang2": 18.62, "on_the_coarser_mesh_mJ_per_m2": 21.0, "expansion_along_the_normal_ang": 0.013, "layers_by_cubic_or_hexagonal_stacking": "cccccchhcccccc", "nearest_inequivalent_atoms": [{"element": "Te", "height_ang": -4.26, "stacking": "cubic", "neighbours_ang": "3 Cd at 2.839, 1 Cd at 2.844", "bader_charge_e": -0.64}, {"element": "Cd", "height_ang": -3.32, "stacking": "hexagonal", "neighbours_ang": "3 Te at 2.839, 1 Te at 2.849", "bader_charge_e": 0.57}, {"element": "Te", "height_ang": -0.47, "stacking": "hexagonal", "neighbours_ang": "3 Cd at 2.841, 1 Cd at 2.849", "bader_charge_e": -0.65}, {"element": "Cd", "height_ang": 0.48, "stacking": "hexagonal", "neighbours_ang": "4 Te at 2.841", "bader_charge_e": 0.58}, {"element": "Te", "height_ang": 3.32, "stacking": "hexagonal", "neighbours_ang": "4 Cd at 2.841", "bader_charge_e": -0.65}, {"element": "Cd", "height_ang": 4.27, "stacking": "cubic", "neighbours_ang": "1 Te at 2.835, 3 Te at 2.840", "bader_charge_e": 0.58}]}, "perfect_crystal_r2SCAN": {"space_group": "F-43m (216)", "unstrained_cell_to_which_the_indices_refer": {"a_ang": 6.558, "b_ang": 6.558, "c_ang": 6.558, "alpha": 90.0, "beta": 90.0, "gamma": 90.0}, "bulk_modulus_at_fixed_shape_and_sites_GPa": 40, "unstrained_gap_eV": 1.17, "atoms": [{"element": "Te", "neighbours_ang": "4 Cd at 2.839", "bader_charge_e": -0.64}, {"element": "Cd", "neighbours_ang": "4 Te at 2.839", "bader_charge_e": 0.57}]}, "structure_r2SCAN": {"space_group": "P3m1 (156)", "cell_ang": [[4.637, 0.0, 0.0], [2.318, 4.016, 0.0], [0.0, 0.0, 53.017]], "atoms_ang": ["Cd 0.000 0.000 -0.006", "Te 0.000 0.000 2.833", "Cd 4.637 2.677 3.780", "Te 4.637 2.677 6.620", "Cd 2.318 1.339 7.566", "Te 2.318 1.339 10.406", "Cd 0.000 0.000 11.351", "Te 0.000 0.000 14.193", "Cd 4.637 2.677 15.136", "Te 4.637 2.677 17.979", "Cd 2.318 1.339 18.920", "Te 2.318 1.339 21.764", "Cd 0.000 0.000 22.708", "Te 0.000 0.000 25.557", "Cd 2.318 1.339 26.507", "Te 2.318 1.339 29.349", "Cd 0.000 0.000 30.296", "Te 0.000 0.000 33.132", "Cd 4.637 2.677 34.079", "Te 4.637 2.677 36.917", "Cd 2.318 1.339 37.865", "Te 2.318 1.339 40.704", "Cd 0.000 0.000 41.651", "Te 0.000 0.000 44.491", "Cd 4.637 2.677 45.438", "Te 4.637 2.677 48.277", "Cd 2.318 1.339 49.224", "Te 2.318 1.339 52.064"]}, "notes_on_the_results": {"doubts": ["In HSE06 the DFT code warned of excitonic_instability. That is a numerical caution on a cell with little or no gap, and not a finding."]}, "run_times": ["r²SCAN relaxation of the perfect crystal, in the DFT code (2 atoms): 9 s on 8 vCPUs (AMD EPYC).", "r²SCAN relaxation of a fault, with single points of it and of the perfect crystal, in the DFT code (28 atoms): 945 s on 16 vCPUs (Intel Xeon 6975P-C).", "HSE06 single points on r²SCAN's structures, in the DFT code (28 atoms): 37 s on one H100.", "PBEsol search for the perfect crystal's volume, in the DFT code (2 atoms): 4 s on 8 vCPUs (AMD EPYC).", "PBEsol single points on r²SCAN's structures, in the DFT code (28 atoms): 559 s on 16 vCPUs (AMD EPYC 9755).", "LDA search for the perfect crystal's volume, in the DFT code (2 atoms): 3 s on 8 vCPUs (AMD EPYC).", "LDA single points on r²SCAN's structures, in the DFT code (28 atoms): 518 s on 16 vCPUs (AMD EPYC 9755)."]}